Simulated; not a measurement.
{"formula": "C4N4S4Cl2", "space_group": "Pbca", "property": "electric field gradients and quadrupole couplings", "method": {"name": "r²SCAN+rVV10", "program": "dft", "known_error": "In our tests on 74 crystals, 83 quadrupole couplings of various elements lay typically 10% from the measured ones, and within 25% four times in five, though small ones can be far off."}, "notes": ["The gradients are for atoms at rest. Vzz is the tensor's principal value of largest size. A coupling is the size of eQVzz/h, for the isotope's tabulated quadrupole moment Q (Stone, IAEA, INDC(NDS)-0833, 2021). A site's number counts its element's sites in the structure's order."], "caution": "Some of these results are doubtful; see the notes after them.", "values": {"sites": {"C1": {"Vzz_1e21_V_per_m2": -1.77, "asymmetry": 0.99}, "C2": {"Vzz_1e21_V_per_m2": -2.09, "asymmetry": 0.22}, "N1": {"Vzz_1e21_V_per_m2": -7.89, "asymmetry": 0.33, "isotope": "14N", "quadrupole_coupling_size_MHz": 3.9, "highest_NQR_line_MHz": 3.25}, "N2": {"Vzz_1e21_V_per_m2": -7.19, "asymmetry": 0.76, "isotope": "14N", "quadrupole_coupling_size_MHz": 3.55, "highest_NQR_line_MHz": 3.34}, "S1": {"Vzz_1e21_V_per_m2": -26.1, "asymmetry": 0.9, "isotope": "33S", "quadrupole_coupling_size_MHz": 43.8, "highest_NQR_line_MHz": 24.7}, "S2": {"Vzz_1e21_V_per_m2": -20.4, "asymmetry": 0.84, "isotope": "33S", "quadrupole_coupling_size_MHz": 34.3, "highest_NQR_line_MHz": 19.0}, "Cl": {"Vzz_1e21_V_per_m2": 36.5, "asymmetry": 0.13, "Vzz_axis": "towards a neighbouring C", "isotope": "35Cl", "quadrupole_coupling_size_MHz": 72.2, "highest_NQR_line_MHz": 36.2}}}, "structure": {"cell": {"a": 5.105, "b": 13.206, "c": 14.002}, "sites": [["C", "8c", 0.0642, 0.0294, 0.1399], ["C", "8c", 0.2201, 0.55, 0.0762], ["N", "8c", 0.0552, 0.601, 0.3155], ["N", "8c", 0.0969, 0.0193, 0.5278], ["S", "8c", 0.053, 0.2153, 0.1652], ["S", "8c", 0.146, 0.6794, 0.0695], ["Cl", "8c", 0.0391, 0.093, 0.8447]], "relaxed_in": "r²SCAN+rVV10", "starting_structure": "a measured one from the Crystallography Open Database"}, "ground_state": {"method": "r²SCAN+rVV10", "program": "dft", "energy_above_hull_meV_per_atom": 308, "magnetic_order": "none"}, "notes_on_the_results": {"notes": ["Among the atoms of Cl, Vzz lies along 4 different directions.", "By Löwdin's projections, Cl's p orbital along the axis of Vzz holds 1.25 electrons, and the two across it 1.92 each on average. These counts move charge from anions to cations, so they compare only between sites with like neighbours, and to about 0.03 electron. In our tests such counts followed large changes of a gradient, but not always those of about 10%.", "Where the asymmetry is near 1, Vzz's sign and axis say little.", "The remaining notes are on the crystal's structure and ground state.", "In our tests on crystals of molecules, so narrow a gap in r²SCAN+rVV10 was typically 25 to 40% narrower than HSE06's, which may itself be too narrow."]}, "run_times": {"this_property": ["r²SCAN+rVV10 single point with electric field gradients (56 atoms, 40 k-points): 37 s on 16 vCPUs (Intel Xeon).", "r²SCAN+rVV10 single point (56 atoms, 40 k-points): 61 s on 16 vCPUs (Intel Xeon).", "Together these used 26 vCPU-minutes."]}}